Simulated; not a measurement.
{"formula": "CaMn2HfO6", "space_group": "R3", "property": "orbital make-up of the electronic states", "method": {"name": "r²SCAN+U (U = 1.7 eV on Mn), with Löwdin's projections of the states", "program": "our DFT code", "known_error": "In our tests on eleven compounds of Cr to Ni, VASP's U, which acts on other orbitals than our DFT code's, gave the d states 1 to 9 points more of the valence edge, in one made the lowest empty state another band's, and moved the d states' centre up by up to 0.4 eV and the anion's p down by up to 0.6 in the five where those were compared, while another choice of orbitals often changes a share by 10 to 60% of itself."}, "notes": ["Our DFT code projects the states on free atoms' orbitals, made orthogonal by Löwdin's method, and our own script averages over energy, so counts and shares are approximate.", "A shell's centre is the mean energy of the middle 80% of its filled states, over all its element's atoms, and its marks are the means around their 10% and 90% points. Its count includes its share of the bonds, so a formally empty shell has one too.", "What a shell has below the lowest energy that is counted, as in the 2s bands of N, O and F, is left out, so its count can be short.", "Energies are from the valence-band top, and states are counted down to −12 eV. A shell may have gaps between its marks, so its centre is a mean and needn't be a level. Weight in a distant band can pull a mark far out, and the centre too.", "The U lowers the filled states of the shell that it acts on and raises the empty ones, so these figures depend on its size.", "The shares of the highest filled and the lowest empty state are means over any states that are degenerate with them. Those within 0.3 eV can differ, since a flatter band nearby can outweigh that state.", "The rest of the states lies in shells that aren't named, such as most elements' outer s, or in no orbital, as between the atoms. Most metals' empty p shells aren't projected on, so their neighbours' counts and shares take in part of that weight.", "The empty d shell of Ca is projected on for the shares, and not for the counts.", "The d shell of Ca is wide enough to take in part of the neighbours' states, so its weight in the filled states can be too high.", "These states are calculated without spin–orbit coupling, which would split Hf 5d.", "The remaining notes are on the crystal's structure and ground state.", "In our tests on oxides, the gap in r²SCAN with a U missed measured ones by 0.5 eV on average, and was about as often too wide as too narrow.", "r²SCAN+U can choose the wrong magnetic order, or give one to a crystal that really has none."], "values": {"filled_shells": {"Mn 3d": {"electrons_per_atom": 5.0, "centre_eV": -3.93, "lower_mark_eV": -6.3, "upper_mark_eV": -1.2}, "Hf 5d": {"electrons_per_atom": 1.7, "centre_eV": -4.67, "lower_mark_eV": -6.3, "upper_mark_eV": -2.5}, "O 2p": {"electrons_per_atom": 5.1, "centre_eV": -3.75, "lower_mark_eV": -5.9, "upper_mark_eV": -2.0}}, "shares_within_0.3_eV_of_the_valence_band_top_percent": {"O 2p": 48, "Mn 3d": 47, "Hf 5d": 1, "the rest": 4}, "shares_within_0.3_eV_of_the_conduction_band_bottom_percent": {"Mn 3d": 48, "O 2p": 41, "Hf 5d": 2, "Ca 3d": 1, "the rest": 8}, "shares_of_the_highest_filled_state_percent": {"O 2p": 51, "Mn 3d": 45, "Hf 5d": 1, "the rest": 3}, "shares_of_the_lowest_empty_state_percent": {"Mn 3d": 49, "O 2p": 37, "Hf 5d": 2, "Ca 3d": 1, "the rest": 10}, "other_spins_edge_below_the_valence_band_top_eV": 1.87, "other_spins_edge_above_the_conduction_band_bottom_eV": 1.64, "top_and_bottom_have_opposite_spins": false}, "structure": {"cell": {"a": 5.295, "c": 14.338}, "sites": [["Ca", "3a", 0, 0, 0], ["Mn", "3a", 0, 0, 0.2149], ["Mn", "3a", 0, 0, 0.7269], ["Hf", "3a", 0, 0, 0.5172], ["O", "9b", 0.0412, 0.3639, 0.7969], ["O", "9b", 0.0815, 0.7421, 0.2845]], "relaxed_in": "r²SCAN+U (U = 1.7 eV on Mn)", "starting_structure": "a calculated one from the Alexandria database"}, "ground_state": {"method": "r²SCAN+U", "program": "our DFT code", "energy_above_hull_meV_per_atom": 72, "magnetic_order": "ferromagnetic"}, "run_times": {"this_property": ["Our DFT code, r²SCAN+U single point with density of states, 2 runs (10 atoms, 7×7×7 k-mesh, 13×13×13 k-mesh for the density of states, spin-polarised): 63 to 72 s each on 16 vCPUs (AMD EPYC).", "Of these, the runs added for the analysis of the shells (methods run: r²SCAN+U) used 19 vCPU-minutes.", "Of these, the runs added for the analysis of the band edges (methods run: r²SCAN+U) used 17 vCPU-minutes.", "A calculation may also rest on runs that weren't added for it."]}}